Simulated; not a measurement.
{"formula": "CuScSnS3", "space_group": "P2_1/m", "property": "relaxed structure and formation energy", "method": {"name": "r²SCAN", "program": "dft", "known_error": "On compounds other than oxides and halides in our tests, it missed measured formation enthalpies by 0.06 eV per atom and volumes by 1.6% on average. Its competing phases and elements may have used any of our builds. Put on one zero, their energies agreed within 0.13 meV per atom in nine of ten, but about one magnetic run in fifty ended in another state."}, "notes": ["A learned potential took the relaxation's first steps, and DFT finished it. No distortion of lower symmetry was looked for, except any that an order of spins or orbitals brings, so the crystal may be unstable against one.", "The values with spin–orbit coupling rest on a further run, with no atom moved. All the others leave it out.", "The hull is built from a list of measured and predicted phases of these elements, in the same method. Most of those were relaxed by a learned potential and then loosely by DFT, which in a few left the potential's cell as it was.", "In our tests the cohesive energies of 22 transition metals missed by 0.4 eV per atom on average, and a compound carries its elements' errors in proportion.", "A label such as S1 counts that element's sites, in the structure's order.", "The formation energy is relative to fcc Cu, hcp Sc (ferromagnetic in r²SCAN, unlike the real metal; the moments lower that metal by about 40 meV per Sc atom), grey Sn and orthorhombic S₈.", "Our list of phases has no other structure of this formula, so none was compared.", "r²SCAN puts Cu's and Ag's filled d levels too high, so such a compound's gap is typically 0.6 to 1.1 eV too narrow, and can close."], "structure": {"cell": {"a": 3.849, "b": 9.764, "c": 6.662, "beta": 105.82}, "sites": [["Cu", "2e", 0.4496, 0.25, 0.9434], ["Sc", "2a", 0, 0, 0], ["Sn", "2e", 0.5986, 0.25, 0.5056], ["S", "2e", 0.0596, 0.25, 0.1491], ["S", "4f", 0.3795, 0.0578, 0.7375]], "relaxed_in": "r²SCAN", "before_relaxation": {"source": "a calculated one from the Alexandria database", "space_group": "P2_1/m", "cell": {"a": 3.84, "b": 9.771, "c": 6.685, "beta": 105.85}, "sites": [["Cu", "2e", 0.4487, 0.25, 0.9394], ["Sc", "2a", 0, 0, 0], ["Sn", "2e", 0.6251, 0.25, 0.506], ["S", "2e", 0.061, 0.25, 0.1504], ["S", "4f", 0.3764, 0.0564, 0.7347]]}}, "values": {"formation_energy_eV_per_atom": -1.119, "energy_above_hull_meV_per_atom": 39, "cohesive_energy_eV_per_atom": 4.46, "band_gap_eV": 1.04, "gap_is_direct": false, "least_direct_gap_eV": 1.43, "density_g_per_cm3": 4.46, "volume_Å3_per_atom": 20.07, "magnetic_order": "none", "formation_energy_with_spin_orbit_eV_per_atom": -1.115, "band_gap_with_spin_orbit_eV": 1.02, "least_direct_gap_with_spin_orbit_eV": 1.42, "dimensions_of_bonding": 3, "is_polar": false, "nearest_neighbours_Å": {"Cu–S": 2.29, "Sc–S": 2.61, "Sn–S": 2.69}, "neighbours": {"Cu": "4 S (1 at 2.29, 2 at 2.30 and 1 at 2.37 Å), 4 Sc (2 at 3.07 and 2 at 3.19 Å) and 1 Sn at 3.12 Å [CuS₄ tetrahedron]", "Sc": "6 S (2 at 2.61, 2 at 2.62 and 2 at 2.63 Å) and 4 Cu (2 at 3.07 and 2 at 3.19 Å) [ScS₆ octahedron, angles 85 to 95°]", "Sn": "8 S (3 at 2.69 to 2.71 and 5 at 3.33 to 3.52 Å) and 1 Cu at 3.12 Å [1 more S at 4.17 Å]", "S1": "2 Cu at 2.29 and 2.37 Å (111° apart), 2 Sc at 2.62 Å and 2 Sn at 2.69 and 3.33 Å", "S2": "1 Cu at 2.30 Å, 2 Sc at 2.61 and 2.63 Å and 1 Sn at 2.71 Å"}, "shortest_distances_of_other_pairs_Å": {"Cu–Cu": 3.85, "Sc–Sc": 3.85, "Sn–Sn": 3.85}, "lowest_mixture_of_other_formulas": [{"formula": "CuScS2", "space_group": "P3m1", "share_of_atoms": 0.667, "formation_energy_eV_per_atom": -1.493, "structure_is_from": "the Materials Project"}, {"formula": "SnS", "space_group": "Pnma", "share_of_atoms": 0.333, "formation_energy_eV_per_atom": -0.488, "structure_is_from": "the Materials Project"}], "energy_above_that_mixture_meV_per_atom": 39}, "notes_on_the_results": {"notes": ["Through its 4 S, Cu shares edges with 4 Sc and 3 Sn, and corners with 2 Cu (Cu–S–Cu 111°) and 4 Sn. Through its 6 S, Sc shares edges with 4 Cu, 2 Sc and 6 Sn, and corners with 2 Sc (Sc–S–Sc 137°) and 4 Sn. Through its 8 S, Sn shares faces with 2 Sn, edges with 3 Cu, 6 Sc and 4 Sn, and corners with 4 Cu and 4 Sc.", "No moments survive from a start with parallel spins.", "The band gap is indirect, from Γ to the zone-boundary point k = (0.5, 0, 0). The least direct gap lies at Γ. Here k is in the reciprocal axes of the conventional cell."]}, "run_times": {"relaxation_and_ground_state": ["The learned potential PET-MAD, first guess at the structure, which DFT may not use (12 atoms): 12 s on 4 vCPUs (AMD EPYC).", "r²SCAN single point, 3 runs (12 atoms): from 8 s (24 k-points) to 23 s (160 k-points) on 4 vCPUs (AMD EPYC), summing to 51 s.", "r²SCAN relaxation (12 atoms, 48 k-points, 5 steps): 10 s on 16 vCPUs (AMD EPYC).", "r²SCAN single point with band energies (12 atoms, 40 k-points, bands at 98 k-points): 10 s on 16 vCPUs (AMD EPYC).", "r²SCAN single point with band energies (12 atoms, 40 k-points, bands at 27 k-points): 14 s on 4 vCPUs (AMD EPYC).", "r²SCAN+SOC single point with band energies (12 atoms, 24 k-points, bands at 12 k-points): 9 s on 16 vCPUs (AMD EPYC).", "Together these used 13 vCPU-minutes."]}}